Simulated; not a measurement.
{"fragment": "O", "formula": "O", "covered_by": "O*, 8 in the cell, or 4.6 a nm²", "face": "Mo(110)", "about": "Part of a network of reactions for the thermal atomic layer deposition of Mo on itself. The slab was cut from the crystal at rev-vdW-DF2's lattice (a = 3.149 Å), and is 6.7 Å thick, with its lowest 50% of atoms held. In rev-vdW-DF2's tests of this slab with Cl, CO and an adatom, a finer k-mesh than the energies' moved an energy of adsorption by up to 0.03 eV (1.5%), a wider cell (where the site was the same) by 0.02 eV (0.8%), and more held layers by 0.02 eV (0.9%), where the percentages are of those energies' mean size. ", "method": "Plane-wave PAW DFT in our DFT code. rev-vdW-DF2 made the structures and vibrations, from starts that learned potentials proposed, and r²SCAN+rVV10, optB88-vdW and RPBE are single points on those structures. optB88-vdW is close kin to rev-vdW-DF2, so their agreement shows little. RPBE has no dispersion, so it binds large fragments too weakly, to the slab and to each other. A star marks what is adsorbed. Energies are electronic, with no zero-point energy unless they say so. PET-MAD ran with D3 dispersion. The slab is Mo100, with its lowest 50 atoms held, in a cell of 1.75 nm² by 20 Å, with a dipole correction. Its k-mesh is 2×2 shifted for structures and 3×3 for energies, which are extrapolated from a Gaussian smearing of 0.2 eV. Each energy had a search for lower electronic states. rev-vdW-DF2's also tested for a magnet, and the other methods have spin only where it found one. In a bond or a structure the slab's atoms are marked (s) and the layer's (l), and z is from the slab's highest atom under the layer alone. Atoms count as bonded within 1.22 times the sum of their covalent radii plus 0.1 Å, and hollows of different stacking aren't told apart. Wavenumbers are with the slab held still, so by the reduced mass the stretch of a bond to one of its atoms is too low, by up to about half where that atom is much the lighter. The layer is held still too, so the stretch of a heavy atom's bond to one of its light atoms can be several times too low. The layer's copies are spectators, and whatever the equation names is added to them. Every structure has that same count, which stay whole on the slab but are arranged anew, and its energy is taken against the layer alone, as its own search arranged it, which needn't be the lowest way. What is added can squeeze the spectators into the rest of a small cell, which can cost more than on a wide face at this coverage. Only a metal atom that is added, bare or in a complex, may bond to spectators, and not if one of its ligands is their like. Any other bond to one counts as another species, and so as another step. Whether such a layer would form, or last at a process's temperature, isn't tested here.", "the_layer_alone_in_rev-vdW-DF2": {"copies_by_their_bonds": {"O to 3 Mo": 8}}, "known_errors": ["Against 9 binding energies of H, O and small molecules on Ru, Rh and Ir, derived from measurements, the mean absolute error was 0.33 eV (29% of the mean size) in rev-vdW-DF2, 0.49 (43%) in r²SCAN+rVV10, 0.33 (29%) in optB88-vdW and 0.29 (25%) in RPBE. In rev-vdW-DF2, all of them were too strong. RPBE's error is mostly that of NH₃ and two alkanes, which it binds too weakly or not at all. In rev-vdW-DF2, 7 differences between them of over 0.2 eV (0.61 on average) were 25% off, and 100% had the right sign. So rev-vdW-DF2 missed our pass mark (0.2 eV and 25%, with differences under 50% off and 85% right in sign). Trends between faces are barely tested. No measured case had a halogen, a precursor or a large ligand, or was on Mo or a compound.", "That check is of clean faces. Among spectators only two values were checked, water's binding among O on Ru and CO's barrier to burning among O on Rh (with 0.44 of a layer, against the measured 0.5), and the mean absolute error was 0.18 eV (20% of the mean size) in rev-vdW-DF2, 0.33 (37%) in r²SCAN+rVV10, 0.18 (21%) in optB88-vdW and 0.27 (30%) in RPBE. These are too few for a pass.", "A lower arrangement may exist. A fragment that is no step's reactant has seldom had such a start.", "Of 161 random states and tops on covered faces, a search twice as long from another seed found one lower by over 0.1 eV for 29 (18%), by 1.12 eV at most, and only a higher one for 25. It found one for 1 of the 2 that had none.", "In 14 random cases with no spin in the narrower cells, VASP's r²SCAN+rVV10 gave the saddles' heights over their two ends within 0.008 eV of this program's on average (1.0% of their mean size), and 0.04 eV at worst."], "search": "The learned potential PET-MAD relaxed 56 starts, and then 32 changes to the lowest. Another learned potential relaxed the lowest again. DFT relaxed 4 of the proposed structures.", "reaction": "H2O(g) → O* + H2(g)", "its_energy_eV": {"covered": {"rev-vdW-DF2": -1.66, "r²SCAN+rVV10": -1.77, "optB88-vdW": -1.73, "RPBE": -1.2, "range": "0.57 eV, 36% of their mean size (0.11 eV without RPBE)", "signs": "agree"}, "clean": {"rev-vdW-DF2": -1.82, "r²SCAN+rVV10": -1.92, "optB88-vdW": -1.91, "RPBE": -1.41}}, "rise_from_the_clean_face_eV": {"rev-vdW-DF2": 0.17, "r²SCAN+rVV10": 0.15, "optB88-vdW": 0.19, "RPBE": 0.21, "range": "0.06 eV, 33% of their mean size (0.04 eV without RPBE)", "signs": "agree"}, "in_rev-vdW-DF2": {"bonded": "O to 3 Mo", "bonded_on_the_clean_face": "O to 3 Mo", "bonds_to_the_slab_Å": {"O1–Mo(s)": [2.03, 2.04, 2.04]}, "bader_charge_e": -1.03, "work_function_eV": {"the_layer_alone": 5.01, "with_it": 5.09}, "wavenumbers_cm-1": "367 406 509", "to_the_nearest_spectators_Å": ["O1–O(l) 2.77", "O1–O(l) 2.91", "O1–O(l) 3.29"], "structure_Å": "O1 0.00 0.00 1.13; Mo(s) 1.40 -0.90 -0.02; Mo(s) 0.49 1.66 0.06; Mo(s) -1.45 -0.78 -0.08; O(l) 1.00 -2.58 1.12; O(l) -0.95 2.75 1.14; O(l) 1.97 2.64 1.11"}, "notes": ["Some of the clean face's values are from a cell of another width."], "run_times": ["a search for a fragment's layers with the learned potential PET-MAD (137 atoms): 3,365 s on 16 vCPUs (AMD EPYC).", "anneals by molecular dynamics, and relaxations with a learned potential, and not DFT (108 atoms): 168 s on one shared H100.", "relaxations with a learned potential, and not DFT, 2 runs (108 to 109 atoms): 1 to 2 s each on one shared H100.", "rev-vdW-DF2 relaxation of a slab in our DFT code, 9 runs (108 to 109 atoms): 79 to 159 s each on 16 vCPUs (AMD EPYC).", "rev-vdW-DF2 single point on a slab in our DFT code, with a search for lower electronic states, 4 runs (108 to 109 atoms): 45 to 458 s each on 16 vCPUs (AMD EPYC).", "a search for a fragment's poses with the learned potential PET-MAD (101 atoms): 49 s on 16 vCPUs (AMD EPYC).", "a search for a fragment's poses among spectators with the learned potential PET-MAD (109 atoms): 129 s on 16 vCPUs (AMD EPYC).", "r²SCAN+rVV10 single point on a slab in our DFT code, with a search for lower electronic states, 2 runs (108 to 109 atoms): 200 to 296 s each on 16 vCPUs (AMD EPYC).", "optB88-vdW single point on a slab in our DFT code, with a search for lower electronic states, 2 runs (108 to 109 atoms): 70 to 77 s each on 16 vCPUs (AMD EPYC).", "RPBE single point on a slab in our DFT code, with a search for lower electronic states, 2 runs (108 to 109 atoms): 53 to 88 s each on 16 vCPUs (AMD EPYC).", "rev-vdW-DF2 force constants of an adsorbate by finite differences in our DFT code (109 atoms): 147 s on 16 vCPUs (AMD EPYC)."]}